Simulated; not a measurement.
{"what": "Decomposition of AlCp in the gas", "formula": "AlC5H5", "abbreviations": {"Cp": "cyclopentadienyl, C5H5"}, "about": "The first step by which one uncharged molecule falls into two, in the gas, which competes with atomic layer deposition. Routes of several steps, chains of radicals, reactions between molecules and those on surfaces weren't searched, and any of them can be far faster. The molecule is a precursor, a co-reactant or a possible by-product of a cycle that deposits a conductor, and may never have been made. Formulas show which atoms are joined, and no multiple bonds.", "method": {"program": "The DFT code, in Gaussian basis sets, with all electrons and scalar relativity (X2C), but for the values that are marked as in plane waves.", "search": "The learned potential OrbMol-v2 searched each species' shapes, conformers and spins. It also ranked the breaking of every bond outside a ring, and the usual eliminations, in which an atom or group moves through a ring of up to six to another that then leaves. It sought the saddles of up to six with low products. DFT followed the loss of each ligand from a metal, and what the potential found likeliest of the rest. Retro-ene steps, those that break two bonds of a ring, and most within one alkyl group weren't searched.", "structures": "The lowest few forms of each low spin, and the saddles, were relaxed in PBE0-D3(BJ), which also gave the harmonic vibrations. That used x2c-TZVPPall on C and H, and the energies' basis on other atoms.", "energies": "Single points on those structures, each with a search for lower electronic states, in x2c-TZVPPall (quadruple zeta from K on) with added diffuse functions, and with no counterpoise correction. Open shells are unrestricted, and so is a singlet where that lowers it. Each species has the spin that is lowest in ωB97M-V, which is the main method, and a saddle has the molecule's. ωB97M(2) is a double hybrid, which can fail badly for a partly filled d shell.", "CCSD(T)": "On restricted Hartree–Fock orbitals, in x2c-TZVPPall, plus MP2's change on going to x2c-QZVPPall with added diffuse functions. Hf to Hg instead have cc-pwCVTZ-PP and cc-pwCVQZ-PP, with core potentials. The valence is correlated, with any shells just under it. It isn't extrapolated to a complete basis.", "plane_waves": "Four functionals that are used on metals' surfaces are shown for comparison, and enter no rate. They are PAW single points on the same structures and spins, with 10 Å or more between periodic images, and cutoffs centred on 510 or 570 eV. RPBE has no dispersion, and optB88-vdW is close kin to rev-vdW-DF2, so their agreement shows little.", "thermal_terms": "An ideal gas of rigid rotors with unscaled harmonic vibrations, in one conformer. The entropy of modes under about 100 cm⁻¹ is damped by Grimme's formula. All the methods share these terms, and the spin–orbit shift.", "charges_and_bond_orders": "Intrinsic charges come from the DFT code's own form of intrinsic atomic orbitals, and bond orders are Wiberg–Mayer indices in similar orbitals.", "rates": "A channel with a saddle has transition-state theory's rate, with no tunnelling. One without is a rough ceiling, as no path was calculated: the equilibrium constant, times the rate at which its products would rejoin at every collision of hard spheres 5 Å across. That ceiling and kT/h cap every channel. A barrier to rejoining, a change of spin or the need to line up can make the real rate lower by powers of ten. Each is then slowed to 100 Pa of N2 by Lindemann and Hinshelwood's formula, with strong collisions and harmonic states. They're forward rates alone, and an error of 10 kJ/mol changes one 8-fold at 300 °C. The shared entropies' error can be tenfold too, and isn't in the spread."}, "check_against_measurements": "On 36 measured main-group bond enthalpies (nearly all to H, halogens or alkyls, and none of them to Ga or In), ωB97M-V is off by a mean of 10 kJ/mol (3.1%), and passes the marks that were set beforehand. Those had too few cases like this molecule's fastest channel to check it. Against 5 measured rates of silanes' and aluminium alkyls' eliminations at high pressure, the rates were off by a mean factor of 18.1 in ωB97M-V, 19.8 in PBE0-D3(BJ) and 86.0 in r²SCAN-D4. As free-energy barriers, in ωB97M-V, 8 differences between them of over 0.2 eV (0.68 on average) were 29% off, and 100% had the right sign. So ωB97M-V missed our pass mark (tenfold, with differences under 50% off and 85% right in sign). No transition metal's rate was checked, nor the slowing at low pressure.", "searched": {"starts_of_the_molecule": 28, "channels_ranked_by_the_learned_potential": 3, "saddles_sought": 0, "saddles_that_it_found": 0}, "channels": [{"reaction": "AlCp → Al + Cp", "how": "a ligand leaves the metal", "products_less_the_molecule": {"enthalpy_at_298_K_kJ_per_mol": {"ωB97M-V": 403.8, "PBE0-D3(BJ)": 391.4, "r²SCAN-D4": 384.3, "ωB97M(2)": 405.2, "CCSD(T)": 388.2}, "the_same_in_plane_waves": {"rev-vdW-DF2": 380.6, "r²SCAN+rVV10": 386.3, "optB88-vdW": 372.4, "RPBE": 353.4}, "spin–orbit_shift_within_those_kJ_per_mol (only degenerate radicals' and atoms' first-order lowering)": -0.9}, "ceiling_on_the_forward_rate_at_300_°C": {"log10_per_s_in_100_Pa_of_N2": {"ωB97M-V": -18.6, "PBE0-D3(BJ)": -17.5, "r²SCAN-D4": -16.8, "ωB97M(2)": -18.7, "CCSD(T)": -17.2}, "in_ωB97M-V": {"at_high_pressure": {"log10_per_s": -18.6, "Arrhenius_energy_kJ_per_mol": 401, "log10_of_the_prefactor_per_s": 17.9}, "log10_of_the_share_of_10_Pa_of_this_reactant_that_this_step_alone_would_split_at_equilibrium": -12.2}}}], "these_channels_together": {"conditions": "10 Pa of the vapour in 100 Pa of N2. In ωB97M-V at 300 °C the fastest is AlCp → Al + Cp, which has only a ceiling. It's for single molecules, with no oligomer counted.", "fastest_of_them_at_300_°C": "the same in every method", "log10_of_the_ceiling_on_the_forward_rate_per_s": {"100 °C": {"ωB97M-V": -38.2, "PBE0-D3(BJ)": -36.5, "r²SCAN-D4": -35.5, "ωB97M(2)": -38.4, "CCSD(T)": -36.0}, "200 °C": {"ωB97M-V": -26.3, "PBE0-D3(BJ)": -25.0, "r²SCAN-D4": -24.2, "ωB97M(2)": -26.5, "CCSD(T)": -24.6}, "300 °C": {"ωB97M-V": -18.6, "PBE0-D3(BJ)": -17.5, "r²SCAN-D4": -16.8, "ωB97M(2)": -18.7, "CCSD(T)": -17.2}, "400 °C": {"ωB97M-V": -13.2, "PBE0-D3(BJ)": -12.2, "r²SCAN-D4": -11.7, "ωB97M(2)": -13.3, "CCSD(T)": -12.0}}, "spread_across_methods_in_powers_of_ten": {"100 °C": 2.9, "200 °C": 2.3, "300 °C": 1.9, "400 °C": 1.6}, "°C_at_which_the_ceiling_on_the_forward_rate_reaches_0.01_per_s": {"ωB97M-V": 780, "PBE0-D3(BJ)": 750, "r²SCAN-D4": 730, "ωB97M(2)": 785, "CCSD(T)": 740}, "°C_at_which_AlCp → Al + Cp_alone_would_split_1%_of_10_Pa_of_its_reactant_at_equilibrium": {"ωB97M-V": "over 800", "PBE0-D3(BJ)": "over 800", "r²SCAN-D4": "over 800", "ωB97M(2)": "over 800", "CCSD(T)": "over 800"}}, "species": [{"species": "AlCp", "spin_in_ωB97M-V": "singlet", "in_PBE0-D3(BJ)": {"ligands": [{"ligand": "Cp", "count": 1, "distances_Å": {"Al–C": [2.342, 2.342, 2.342, 2.343, 2.343]}, "summed_bond_order": 1.25, "intrinsic_charge_e": -0.29}], "centre's_charge_e": {"intrinsic": 0.29, "Bader": 0.79}, "dipole_moment_D": 1.09, "highest_filled_level_eV": -6.0, "orbital_gap_eV": 5.73, "zero_point_energy_kJ_per_mol": 220.6, "entropy_at_298_K_J_per_mol_K": 290, "atoms_Å": "Al 0.000 0.000 0.000; C 0.377 0.724 -2.195; H -0.031 0.168 -3.026; C -0.265 1.775 -1.506; H -1.249 2.164 -1.717; C 0.598 2.214 -0.479; H 0.390 2.998 0.232; C 1.773 1.434 -0.534; H 2.621 1.518 0.128; C 1.637 0.513 -1.595; H 2.361 -0.231 -1.885"}}, {"species": "Al", "spin_in_ωB97M-V": "doublet"}, {"species": "Cp", "spin_in_ωB97M-V": "doublet", "in_PBE0-D3(BJ)": {"bond_lengths_Å": {"C–H": [1.08], "C–C": [1.36, 1.37, 1.42, 1.44, 1.47]}, "atoms_Å": "C 0.000 0.000 0.000; H 0.212 0.166 -1.048; C 0.111 0.969 1.029; H 0.420 1.994 0.902; C -0.247 0.355 2.200; H -0.275 0.806 3.182; C -0.596 -1.044 1.906; H -0.916 -1.769 2.640; C -0.442 -1.245 0.572; H -0.614 -2.160 0.027"}}], "relaxed_again_in_plane_waves": {"method": "From the same search, relaxed in rev-vdW-DF2 with the spin held, and with vibrations by finite differences. Its entropy is harmonic, at 1 bar, with softer modes raised to 50 cm⁻¹.", "species": [{"species": "AlCp", "in_rev-vdW-DF2": {"spin": "singlet", "entropy_at_298_K_J_per_mol_K": 293, "wavenumbers_cm⁻¹_(imaginary_as_negative)": "241 241 344 567 567 778 778 792 836 836 869 869 1005 1005 1055 1055 1125 1248 1357 1358 1428 1429 3131 3132 3146 3146 3157"}}]}, "run_times": ["search over shapes, conformers and spins, with the learned potential OrbMol-v2, 2 runs (10 to 11 atoms): 21 to 32 s each on 4 vCPUs (AMD EPYC, Intel Xeon).", "rev-vdW-DF2 relaxations and vibrations in plane waves, in the DFT code (11 atoms): 589 s on 8 vCPUs (AMD EPYC).", "single points in four functionals in plane waves, in the DFT code, 4 runs (1 to 11 atoms): 65 to 881 s each on 8 vCPUs (AMD EPYC).", "PBE0-D3(BJ) relaxations and vibrations, in the DFT code, 3 runs (1 to 11 atoms): 8 to 83 s each on 4 vCPUs (AMD EPYC).", "single points in four functionals, with PBE0's charges and bond orders, in the DFT code, 3 runs (1 to 11 atoms): 9 to 52 s each on 4 vCPUs (AMD EPYC).", "survey of the ways to fall apart, with the learned potential OrbMol-v2 (11 atoms): 19 s on 4 vCPUs (AMD EPYC).", "CCSD(T) in a triple-zeta basis, and MP2 in a quadruple-zeta one, in the DFT code (11 atoms): 16 s on 16 vCPUs (AMD EPYC).", "CCSD(T) in a triple-zeta basis, and MP2 in a quadruple-zeta one, in the DFT code (1 atoms): 5 s on 4 vCPUs (AMD EPYC).", "CCSD(T) in a triple-zeta basis, and MP2 in a quadruple-zeta one, in the DFT code (10 atoms): 84 s on 8 vCPUs (AMD EPYC)."]}